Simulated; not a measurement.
{"formula": "AgMn3Cr8S16", "space_group": "R3m", "property": "surface energy and work function", "of": {"face": "(1 0 -1 1)", "terminations": ["half a plane of S, with S at 0.10 Å beneath it as cut", "half a plane of S, with Cr at 0.64 Å beneath it as cut"]}, "method": {"name": "r²SCAN on a slab", "program": "dft", "known_error": "In our r²SCAN tests on four faces of Fe and Ni, work functions were 0.25 to 1.0 eV too low, and Fe's mean surface energy matched measurement; other magnets' are untested."}, "notes": ["The slab was started in the crystal's magnetic order, and no other was tried at the face.", "The surface stress is rough: in our test on one face of a metal, it went from 0.8 to 1.9 N/m with the mesh and the thickness.", "The moments are sizes, for each element's outermost atoms, however deep those lie. Each is within a sphere whose radius is about 0.4 of its atom's shortest bond, so a change in that bond at the face changes the value by that alone.", "The cut leaves half of one plane on each side, and a face that ends in a whole plane can have very different values.", "The cut breaks 9.4 Cr–S (2.38 to 2.45 Å), 2.4 Mn–S (2.38 Å) and 1.2 Ag–S (2.45 Å) bonds per nm², for the two new faces together.", "The slab's two sides differ, so its energy and stress are their means, and any pair of numbers is in the order of the terminations.", "The slab is bare and stoichiometric. A learned potential (PET-OMat) chose its cut and starting positions, from which r²SCAN relaxed it, with its middle held. A reconstruction may have been missed, and no other thickness was tried.", "The remaining notes are on the crystal's structure and ground state.", "Without a U, r²SCAN can turn an insulating sulfide or selenide with moments into a metal, as r²SCAN did GaV₄S₈ in our tests, though most such metals had no gap in HSE06 either.", "r²SCAN can give a metal moments that are too large, or that the real one lacks, and can choose the wrong order."], "caution": "Some of these results are doubtful; see the notes after them.", "structure": {"cell": {"a": 7.162, "c": 35.079}, "sites": [["Ag", "3a", 0, 0, 0.0001], ["Mn", "3a", 0, 0, 0.1252], ["Mn", "3a", 0, 0, 0.5006], ["Mn", "3a", 0, 0, 0.6257], ["Cr", "3a", 0, 0, 0.3141], ["Cr", "3a", 0, 0, 0.8126], ["Cr", "9b", 0.1651, 0.8349, 0.3961], ["Cr", "9b", 0.1661, 0.8339, 0.8961], ["S", "3a", 0, 0, 0.1931], ["S", "3a", 0, 0, 0.4332], ["S", "3a", 0, 0, 0.6935], ["S", "3a", 0, 0, 0.9302], ["S", "9b", 0.1522, 0.8478, 0.2695], ["S", "9b", 0.1524, 0.8476, 0.7695], ["S", "9b", 0.181, 0.819, 0.5227], ["S", "9b", 0.1853, 0.8147, 0.0241]], "relaxed_in": "r²SCAN", "starting_structure": "a guess, made by putting other elements into another crystal's structure, and relaxing or resizing it with learned potentials", "slab": {"atoms": 56, "thickness_A": 12.2, "surface_cell": {"a": 7.16, "b": 12.4, "gamma": 106.8}}}, "values": {"mean_surface_energy_J_per_m2": 0.85, "work_function_eV": [5.21, 5.67], "mean_tensile_surface_stress_averaged_over_directions_N_per_m": 0.5, "outer_atoms_move_out_from_slab_middle_A": [{"S": 0.27}, {"S": -0.01}], "moment_within_spheres_of_topmost_atoms_μB": [{"Mn": 4.1, "Cr": {"least": 2.27, "greatest": 2.84}}, {"Mn": 4.08, "Cr": 2.27}], "their_moment_within_spheres_in_the_crystal_μB": [{"Mn": 4.1, "Cr": 2.84}, {"Mn": 4.08, "Cr": 2.81}]}, "ground_state": {"method": "r²SCAN", "program": "dft", "energy_above_hull_meV_per_atom": 0, "magnetic_order": "ferromagnetic"}, "notes_on_the_results": {"notes": ["Relaxing moves Ag atoms by up to 1.1 Å, so the values are of a face that has rearranged, and may no longer end as it was cut.", "The slab has a gap of 0.18 eV, at whose middle the Fermi level is taken.", "Another cut of this face gives 0.87 J/m², as the mean of its two sides.", "Another cut of this face gives 0.84 J/m², as the mean of its two sides.", "The remaining notes are on the crystal's structure and ground state.", "The Mn ions lie on a symmetry axis and, by a rough count from the net moment, may have their d level partly filled, and no run started from a Jahn–Teller distortion that alternates from ion to ion. So r²SCAN could have missed a gap that needs such a distortion, or an order of the orbitals or charges.", "The ground state's Fermi level lies about 0.2 eV below a gap of about 1.1 eV, with 1 hole between them for every 28 atoms."]}, "run_times": {"this_property": ["The learned potential PET-OMat, first guess at the structure, which DFT may not use (28 atoms): 8 s on 4 vCPUs (Intel Xeon).", "The learned potential PET-OMat, screening and relaxations of candidate slabs, 4 runs: from 75 s (at most 96 atoms, 1 face) to 5.5 min (at most 96 atoms, 9 faces) on 16 vCPUs (AMD EPYC), summing to 14 min.", "r²SCAN relaxation in a fixed cell, 7 runs (spin-polarised, cell with vacuum): from 78 s (28 atoms, 36 k-points, 5 steps) to 10 min (84 atoms, 18 k-points, 10 steps) on 16 vCPUs, summing to 34 min.", "r²SCAN single point, 11 runs (spin-polarised): from 24 s (28 atoms, 64 k-points, cell with vacuum) to 13 min (56 atoms, 40 k-points, cell with vacuum) on 16 vCPUs, summing to 56 min.", "r²SCAN single point (56 atoms, 240 k-points, spin-polarised): 3.9 min on 32 vCPUs (AMD EPYC).", "r²SCAN single point with band energies (56 atoms, 40 k-points, bands at 17 k-points, spin-polarised, cell with vacuum): 8.6 min on 16 vCPUs (Intel Xeon).", "Together these used 32 vCPU-hours.", "These runs were for 7 cuts of its faces together."]}}